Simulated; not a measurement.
{"film": "Mo", "face": "Mo(110)", "precursor": "MoOCl3", "co_reactants": ["CO"], "about": "A calculated cycle of thermal atomic layer deposition (ALD), in growth on one face of the film itself, so it says nothing of nucleation on another material. Its values are calculated, and use a measurement only where they say so. The precursor and the process may never have been tried, and volatility wasn't calculated. * marks an adsorbed species, (g) a gas and (s) a solid. Formulas show which atoms are joined, and no multiple bonds.", "caveat": "In rev-vdW-DF2's tests of this slab with Cl, CO and an adatom, a finer k-mesh than the energies' moved an energy of adsorption by up to 0.03 eV (1.5%), a wider cell (where the site was the same) by 0.02 eV (0.8%), and more held layers by 0.02 eV (0.9%), where the percentages are of those energies' mean size.", "series": ["Thermal ALD on Mo(110) with CO, in which the metal's precursor changes", "Thermal ALD on Mo(110) from MoOCl3, in which the co-reactant changes", "Thermal ALD from MoOCl3 and CO, in which the film or its face changes"], "conditions": "MoOCl3 at 10 Pa for 2 s, then CO at 100 Pa for 10 s, each followed by 5 s in vacuum. Single MoOCl3 units are in equilibrium with larger molecules, which are taken to land as such units with no barrier.", "method": {"slab": "The slab was cut from the crystal at rev-vdW-DF2's lattice (a = 3.149 Å), and is 6.7 Å thick, with its lowest 50% of atoms held.", "dft": "Plane-wave PAW DFT in our DFT code. Each adsorbed fragment and each step was calculated alone on a slab about 11 to 14 Å wide. Learned potentials proposed poses and paths, and rev-vdW-DF2 gave the structures and the adsorbates' harmonic vibrations. r²SCAN+rVV10, optB88-vdW and RPBE are single points on those. optB88-vdW is close kin to rev-vdW-DF2, so their agreement shows little. RPBE has no dispersion, and can leave a molecule unbound on those structures, which acts as a false barrier to its landing, so its kinetics means little for bulky precursors.", "network": "The steps were listed by rule: the loss of each ligand, the scissions of small fragments, chosen transfers of H and of ligands, and the ways to volatile products. A step outside that list may be faster. A metal complex or silane that any of our cycles doses is taken only in the pose in which it lands, even where a step makes it on the face. Some have a form that is lower by 0.2 to about 2 eV, so such a step can be far too slow. No step here joins C* to C2*, which can matter. ", "rates": "Harmonic transition-state theory, on the adsorbates' own modes less a saddle's lowest, with those under 50 cm⁻¹ raised to that, and ideal gases with their full entropy. There's no tunnelling, and equivalent paths count once. Diffusion and a molecule's landing in its adsorbed state are assumed to have no barrier. An atom joins or leaves a solid, with no barrier, as a bare adatom. On a flat face a lone one usually lies well above the solid, so the last ligand may leave more easily at a real step or island. A metal atom can also do so with one of the face's O, as at a kink, and in a further run with one halogen. Either can give etching, which may or may not be real. Where DFT's layers of a compound film's own elements, or of Al or Zn, gather into islands, atoms also pass straight between those and the solids, which can speed etching as well as growth, though a step's values are a lone adatom's. Other atoms first have to leave theirs.", "simulation": "Our own mean-field rate equations, with 15 sites a nm² and nothing fitted to measurements, ran from the clean face for up to 100 cycles. Residues can go on building up for thousands, so even a growth that isn't marked as still changing may later fall, or stop. By-products never return, one with a metal, Si or B but no C or H leaves no faster than its vapour pressure in that functional allows (where it isn't also a reactant, and the calculated solids and 100 Pa of O2 can make it up; RPBE's is often many powers of ten above the others', and can give false etching), and the face keeps its structure. In a cycle, residues stay on top and block the face, and a solid that their chemical potentials favour is only noted. The precursor was also run by itself, on the steps that all its cycles on this face share, and once more with its metal's carbides, nitrides, oxides and phosphides free to grow and one atomic layer of the film within reach. Any carbon of its own can also become graphite, with no barrier, in a third such run, and in no other. In those three its own O, and its N except on a nitride, are crowded as its other fragments are. No other solid has a surface of its own, so the model can miss the growth of an oxide that ends a real window. The cycles ended sooner only where they repeated exactly, or were very slow to integrate. Any others are marked as still changing if their deposit varied by over 5% plus 0.005 atoms a nm² in the last 30, unless they swing. A swing's mean can depend on the time steps. Bare foreign adatoms that are under 1e-20 a site name no solid, unless the face also holds islands of them, or bare carbon chains.", "crowding": "A fragment's binding weakens as in DFT's layers of it, or of one with the same two or more atoms other than H, and steeply beyond the densest, which a small cell can make too sharp for a large ligand. Any other, and NH3, is raised by the layer's spreading pressure times its van der Waals footprint, and if it's volatile by at most its binding. Any attraction in DFT's layers is left out, unless single atoms gather into islands. A gas with a calculated vapour pressure counts as volatile above 1e-4 Pa, a sharp switch that can itself start or stop the growth. Only this cycle's own layers lend their curves, so another cycle on this face may crowd the same fragment differently. A molecule that may lie on top of the layer takes almost no room, so one that evaporates slowly can pile up past a layer. A metal complex's saddle is raised as its reactants are, and any other by the mean of its two sides. There are no hydrogen bonds between unlike species, so NH3 and H2O are hindered too much. In 5678 of our rev-vdW-DF2 calculations of a fragment or a saddle in a layer of another, made after this rule was chosen, the mean rise was 0.52 eV, and 0.80 eV by this rule, whose mean error was 0.50 eV (77% of the rises' mean size). 40% of those layers were of O, CO, Cl or F, and 75% on pure metals. A full layer can jam, since a step's products need their whole size in it, which can give a false lack of growth. Growth can be very sensitive to those sizes: making one residue 7% smaller cut one cycle's a hundredfold, and giving fragments that differ only in H their own sizes, in place of one, moved some onsets by over 200 K, in several functionals alike. The model also assumes that H crowds only H, that bare metal atoms crowd only each other, that a co-reactant's own O, N, halogen, Si, B, Al or Zn species crowd only each other (but for O beside a halide or oxide precursor), and that all the rest crowd each other. In DFT's layers those groups do crowd each other. The assumption stands in for a real layer's defects and for reactions on top of it, so the groups' amounts can add up to more than a real face holds. One further run has a single group."}, "checks_against_measurements": ["This model missed our pass mark against published processes (70% of each outcome right, and temperatures within 50 K, better than guessing their median and 75% in order). So did an earlier version, whose cases guided its changes. It ran at its own doses, on flat faces, and is fitted to no case, but wasn't built blind to any. Growth counted, self-limited or not, at any temperature that the paper tried, unless one foreign solid stayed favoured. The figures are rev-vdW-DF2's. Its new cases are too few for a pass. Of 6 processes that grew the metal, it grew it in 3, but all of those are just old cases with one more dose. In 6 that grew an oxide or a nitride, it grew no metal, but nothing else either. For 7 precursors, its temperatures of decomposition were a mean 219 K from the published ones (42% of the absolute temperature; +162 K with its sign), or 120 K (23%; +40 K) if their carbon can become graphite, against 85 K for guessing their median. Many of the published ones are only upper bounds, and one is disputed. On the old cases, which are no test of the changes, it grew the metal in 19 of the 24 that did (RPBE in 4, and rev-vdW-DF2 in 2 if every adsorbate crowds every other), and wrongly in 3 of the 11 that didn't. It was off by 78 K (16%; +58 K) in 18 lowest reported temperatures of growth, against 47 K for guessing, and by 267 K (50%; +255 K) in 8 of decomposition, or 126 K (24%; +37 K) with graphite, against 86 K. Temperatures outside 50 to 650 °C count as those ends, and without graphite 9 of the 15 precursors didn't decompose below 650 °C. Most of the processes that grew the metal burn the ligands of Ru, Rh or Ir, and none confirms the model's growth from a chloride, or of a silicide or an aluminide.", "Against the tabulated enthalpies of 26 whole reactions of 12 precursors (halides, carbonyls and RuO₄), for each molecule of precursor, the mean absolute error was 1.57 eV (47% of the mean size) in rev-vdW-DF2, 1.59 (47%) in r²SCAN+rVV10, 1.94 (57%) in optB88-vdW and 1.76 (52%) in RPBE. Every one was too far uphill in every method, so the methods' spread doesn't show this error. VASP repeated three of them in all but RPBE, and was a further 0.05 to 0.36 eV uphill (2% to 13% of the error). In rev-vdW-DF2, 93 differences between them of over 0.3 eV (5.1 on average) were 15% off, and 95% had the right sign. So rev-vdW-DF2 missed our pass mark (0.5 eV and 15%). For 3 that burn two precursors' ligands, the mean absolute error was 5.53 eV (8.9% of the mean size) in rev-vdW-DF2, 4.46 (7.1%) in r²SCAN+rVV10, 5.67 (9.1%) in optB88-vdW and 4.88 (7.8%) in RPBE. So rev-vdW-DF2 missed our pass mark (the same).", "Against 15 barriers of small molecules on Ru, Rh, Ir and NiAl, derived from measurements (three are those of functionals that match molecular beams, one of them RPBE), the mean absolute error was 0.41 eV (46% of the mean size) in rev-vdW-DF2, 0.50 (55%) in r²SCAN+rVV10, 0.35 (39%) in optB88-vdW and 0.16 (18%) in RPBE. On average rev-vdW-DF2 put the 7 from the gas 0.56 eV (77%) too low, the 5 splittings on the surface 0.29 eV (31%) too low and the 3 recombinations 0.28 eV (22%) too high. In rev-vdW-DF2, 29 differences between them of over 0.2 eV (0.87 on average) were 58% off, and 86% had the right sign. So rev-vdW-DF2 missed our pass mark (0.2 eV and 25%, with differences under 50% off and 85% right in sign). RPBE met it. Trends between faces are barely tested. No measured case had a halogen, a precursor or a large ligand, or was on Mo or a silicide.", "Against 9 binding energies of H, O and small molecules on Ru, Rh and Ir, derived from measurements, the mean absolute error was 0.33 eV (29% of the mean size) in rev-vdW-DF2, 0.49 (43%) in r²SCAN+rVV10, 0.33 (29%) in optB88-vdW and 0.29 (25%) in RPBE. In rev-vdW-DF2, all of them were too strong. RPBE's error is mostly that of NH₃ and two alkanes, which it binds too weakly or not at all. In rev-vdW-DF2, 7 differences between them of over 0.2 eV (0.61 on average) were 25% off, and 100% had the right sign. So rev-vdW-DF2 missed our pass mark (0.2 eV and 25%, with differences under 50% off and 85% right in sign). Trends between faces are barely tested. No measured case had a halogen, a precursor or a large ligand, or was on Mo or a compound."], "this_network": {"fragments": 29, "steps": {"with a saddle": 30, "with no saddle on their lowest proposed path": 1, "dropped, since a fragment of theirs falls apart by itself": 1}, "layers": 5}, "how_steps_are_given": "Each functional's list is the reaction energy and the barrier (electronic, in eV), and log10 of the rate constant per second at 200, 300 and 400 °C. All are for the bare face, and count from reactants that lie apart, so crowding changes them. A rate is the constant times each reactant's coverage, and a landing's is for one site at its dose's pressure. The bonds and the prefactor are rev-vdW-DF2's, and the prefactor goes with the electronic barrier at 300 °C. The lists of fastest steps rank only scissions, chosen transfers and desorption, and not additions or most other reverse steps, which may be faster.", "cycle": {"simulation": "rev-vdW-DF2's at 400 °C", "outcome": "no growth of Mo, with solid C favoured", "route": "A closed route for one unit of film, which doesn't run at any useful rate. It's pieced together from the commonest steps in any of that simulation's cycles, with a preference for taking up a co-reactant and for ordinary by-products.", "net": {"reaction": "4 MoOCl3(g) + 4 CO(g) → Mo(s) + 3 MoCl4(g) + 4 CO2(g)", "electronic energy, and free energy at 200, 300 and 400 °C with each gas at 1 bar, in eV": {"rev-vdW-DF2": [-2.79, -1.04, -0.73, -0.43], "r²SCAN+rVV10": [-3.59, -1.85, -1.54, -1.23], "optB88-vdW": [-2.42, -0.67, -0.36, -0.06], "RPBE": [-2.3, -0.55, -0.24, 0.06]}, "agreement": "The functionals agree on the sign at 300 °C, where they differ by up to 1.30 eV, or 181% of its mean size.", "by_other_methods": {"about": "Enthalpy at 298 K, partly from measurement. The gases and the solid's free atoms are in each method, in Gaussians, with rev-vdW-DF2's vibrations. The atoms condense by their elements' measured enthalpies of sublimation (CRC Handbook, 2000), and a compound forms from its elements in rev-vdW-DF2. It has no spin–orbit coupling, whose lowering of a heavy atom would put deposition further downhill. No rate or simulation uses it. Against the tabulated enthalpies of 12 reductions of gaseous halides and oxides by H₂, the mean absolute error was 0.46 eV (20% of the mean size) in ωB97M-V, 0.55 (23%) in ωB97M(2) and 0.35 (15%) in CCSD(T). So ωB97M-V missed our pass mark (0.5 eV and 15%). On the 26 reactions by which the slabs' methods were checked, the mean absolute error was 0.72 eV (21% of the mean size) in ωB97M-V, 0.85 (25%) in ωB97M(2) and 0.32 (9.4%) in CCSD(T). On the 3 that burn ligands, the mean absolute error was 1.68 eV (2.7% of the mean size) in ωB97M-V, 1.68 (2.7%) in ωB97M(2) and 0.32 (2.1%) in CCSD(T) (on the 1 that gave a value). No scored case had Rh or Ir.", "enthalpy_at_25_°C_eV": {"CCSD(T)": -2.39, "ωB97M-V": -3.55, "ωB97M(2)": -1.91}}}, "doses": [{"dose": "MoOCl3", "sum": "4 MoOCl3(g) → Mo(s) + 3 MoCl4(g) + 4 O*", "steps": [{"step": "MoOCl3(g) → MoOCl3*", "times": "4", "rev-vdW-DF2": [-5.36, 0.0, 3.7, 3.7, 3.7], "r²SCAN+rVV10": [-5.81, 0.0, 3.7, 3.7, 3.7], "optB88-vdW": [-5.28, 0.0, 3.7, 3.7, 3.7], "RPBE": [-3.18, 0.0, 3.7, 3.7, 3.7]}, {"step": "MoOCl3* → MoCl3* + O*", "times": "3", "note": "In DFT further bonds parted beyond its top.", "rev-vdW-DF2": [0.12, 0.57, 6.6, 7.6, 8.4], "r²SCAN+rVV10": [0.18, 0.62, 6.0, 7.2, 8.0], "optB88-vdW": [0.08, 0.53, 7.0, 8.0, 8.7], "RPBE": [-0.21, 0.46, 7.8, 8.6, 9.2], "bonds_at_the_saddle": "Mo–O 2.72 Å", "log10_prefactor": 12.6}, {"step": "MoOCl3* → MoOCl2* + Cl*, with no saddle by assumption", "note": "Many starts of MoOCl3* fell apart as they relaxed on the learned potential PET-MAD, so the simulation lets it split and rejoin with no saddle, beside any path that has one. DFT didn't test that.", "reaction_energy_eV": {"rev-vdW-DF2": -0.36, "r²SCAN+rVV10": -0.29, "optB88-vdW": -0.4, "RPBE": -0.56}}, {"step": "MoOCl2* → MoCl2* + O*", "rev-vdW-DF2": [-0.74, 0.19, 10.3, 10.6, 10.9], "r²SCAN+rVV10": [-0.73, 0.15, 10.7, 11.0, 11.2], "optB88-vdW": [-0.75, 0.19, 10.3, 10.6, 10.9], "RPBE": [-0.85, 0.04, 11.9, 11.9, 12.0], "bonds_at_the_saddle": "Mo–O 2.53 Å", "log10_prefactor": 12.3}, {"step": "MoCl2* → MoCl* + Cl*", "rev-vdW-DF2": [0.04, 0.38, 8.8, 9.5, 10.0], "r²SCAN+rVV10": [-0.01, 0.35, 9.1, 9.8, 10.2], "optB88-vdW": [0.06, 0.4, 8.6, 9.3, 9.9], "RPBE": [0.11, 0.49, 7.7, 8.6, 9.2], "bonds_at_the_saddle": "Mo–Cl 2.88 Å", "log10_prefactor": 12.8}, {"step": "MoCl* → Mo* + Cl*", "rev-vdW-DF2": [-0.3, 0.09, 11.7, 11.9, 12.0], "r²SCAN+rVV10": [-0.32, 0.08, 11.8, 12.0, 12.1], "optB88-vdW": [-0.28, 0.09, 11.7, 11.9, 12.0], "RPBE": [-0.19, 0.14, 11.2, 11.5, 11.6], "bonds_at_the_saddle": "Mo–Cl 2.72 Å", "log10_prefactor": 12.7}, {"step": "MoCl3* + Cl* → MoCl4*", "times": "3", "rev-vdW-DF2": [-0.23, 0.0, 13.0, 13.1, 13.0], "r²SCAN+rVV10": [-0.25, 0.0, 13.0, 13.1, 13.0], "optB88-vdW": [-0.23, 0.0, 13.0, 13.1, 13.0], "RPBE": [-0.02, 0.13, 11.1, 11.4, 11.5], "bonds_at_the_saddle": "Mo–Cl 3.28 Å", "log10_prefactor": 13.1}, {"step": "MoCl4* → MoCl4(g)", "times": "3", "rev-vdW-DF2": [5.74, 5.74, -42.1, -31.6, -24.3], "r²SCAN+rVV10": [5.91, 5.91, -43.9, -33.1, -25.5], "optB88-vdW": [5.64, 5.64, -41.0, -30.7, -23.5], "RPBE": [3.59, 3.59, -19.2, -12.7, -8.2], "log10_prefactor": 18.9}, {"step": "Mo* → Mo(s)", "reaction_energy_eV": {"rev-vdW-DF2": -1.12, "r²SCAN+rVV10": -1.18, "optB88-vdW": -1.03, "RPBE": -0.99}}]}, {"dose": "CO", "sum": "4 CO(g) + 4 O* → 4 CO2(g)", "steps": [{"step": "CO(g) → CO*", "times": "4", "rev-vdW-DF2": [-1.97, 0.0, 5.2, 5.1, 5.1], "r²SCAN+rVV10": [-2.17, 0.0, 5.2, 5.1, 5.1], "optB88-vdW": [-1.91, 0.0, 5.2, 5.1, 5.1], "RPBE": [-1.45, 0.0, 5.2, 5.1, 5.1]}, {"step": "CO* + O* → CO2*", "times": "4", "rev-vdW-DF2": [1.47, 1.74, -5.9, -2.7, -0.4], "r²SCAN+rVV10": [1.56, 1.86, -7.2, -3.8, -1.3], "optB88-vdW": [1.51, 1.76, -6.1, -2.8, -0.5], "RPBE": [1.58, 1.77, -6.2, -2.9, -0.6], "bonds_at_the_saddle": "C–O 1.66 Å", "log10_prefactor": 12.6}, {"step": "CO2* → CO2(g)", "times": "4", "rev-vdW-DF2": [1.55, 1.55, 0.1, 3.0, 5.0], "r²SCAN+rVV10": [1.77, 1.77, -2.2, 1.0, 3.3], "optB88-vdW": [1.54, 1.54, 0.2, 3.1, 5.1], "RPBE": [0.58, 0.58, 10.5, 11.6, 12.3], "log10_prefactor": 16.7}]}]}, "competing_reactions": {"fastest_steps_of_each_reactant_and_ligand": {"MoOCl3*": [{"step": "MoOCl3* → MoOCl2* + Cl*, with no saddle by assumption", "values": "as above"}, {"step": "MoOCl3* → MoOCl2* + Cl*", "rev-vdW-DF2": [-0.36, 0.2, 10.3, 10.6, 10.9], "r²SCAN+rVV10": [-0.29, 0.24, 9.9, 10.3, 10.6], "optB88-vdW": [-0.4, 0.18, 10.5, 10.9, 11.1], "RPBE": [-0.56, 0.17, 10.6, 10.9, 11.1], "bonds_at_the_saddle": "Mo–Cl 3.12 Å", "log10_prefactor": 12.4}, {"step": "MoOCl3* → MoCl3* + O*", "values": "as above"}, {"step": "MoOCl3* → MoOCl3(g)", "rev-vdW-DF2": [5.36, 5.36, -37.1, -27.3, -20.4], "r²SCAN+rVV10": [5.81, 5.81, -41.9, -31.3, -23.8], "optB88-vdW": [5.28, 5.28, -36.2, -26.6, -19.8], "RPBE": [3.18, 3.18, -13.8, -8.1, -4.1], "log10_prefactor": 19.8}], "CO*": [{"step": "CO* → C* + O*", "rev-vdW-DF2": [-1.73, 0.83, 3.9, 5.4, 6.4], "r²SCAN+rVV10": [-1.88, 0.9, 3.1, 4.7, 5.8], "optB88-vdW": [-1.71, 0.82, 4.0, 5.4, 6.4], "RPBE": [-1.4, 1.03, 1.8, 3.6, 4.9], "bonds_at_the_saddle": "C–O 1.88 Å", "log10_prefactor": 12.7}, {"step": "CO* → CO(g)", "rev-vdW-DF2": [1.97, 1.97, -4.7, -1.1, 1.4], "r²SCAN+rVV10": [2.17, 2.17, -6.7, -2.8, -0.1], "optB88-vdW": [1.91, 1.91, -4.0, -0.5, 1.8], "RPBE": [1.45, 1.45, 0.9, 3.5, 5.3], "log10_prefactor": 16.2}]}, "the_precursor_alone": {"about": "One dose and purge of the precursor on the clean face at 400 °C, in rev-vdW-DF2's simulation.", "gases_given_off_less_taken_up_per_nm2": {"MoOCl3(g)": -42000, "MoCl4(g)": 21000, "MoO2Cl2(g)": 21000, "MoOCl4(g)": 1.0, "MoOCl2(g)": 0.3, "MoCl3(g)": 0.089}, "left_on_each_nm2": {"O*": 8.6, "Cl*": 4.0}, "doubt": "For its gases to leave at 400 °C, the model's crowding has to weaken their binding: MoCl4's by at least 3.1 eV, MoO2Cl2's by at least 2.4 eV, MoOCl4's by at least 3.6 eV and MoOCl2's by at least 2.4 eV. On a real face they may stay, or react in another way.", "one_of_its_routes": "MoOCl3(g) → 1/2 MoCl4(g) + 1/2 MoO2Cl2(g)", "steps": [{"step": "MoOCl3(g) → MoOCl3*", "values": "as above"}, {"step": "MoOCl3* → MoOCl2* + Cl*, with no saddle by assumption", "times": "1/2", "values": "as above"}, {"step": "MoOCl3* + Cl* → MoOCl4*", "times": "1/2", "rev-vdW-DF2": [1.06, 1.06, 1.4, 3.3, 4.7], "r²SCAN+rVV10": [1.11, 1.11, 0.9, 3.0, 4.4], "optB88-vdW": [1.06, 1.06, 1.3, 3.3, 4.7], "RPBE": [0.89, 0.89, 3.2, 4.9, 6.0], "bonds_at_the_saddle": "Mo–Cl 2.58 Å", "log10_prefactor": 12.7}, {"step": "MoOCl4* → MoCl4* + O*", "times": "1/2", "note": "In DFT further bonds parted beyond its top.", "rev-vdW-DF2": [-1.16, 0.16, 10.8, 11.0, 11.2], "r²SCAN+rVV10": [-1.18, 0.18, 10.5, 10.8, 11.0], "optB88-vdW": [-1.22, 0.12, 11.1, 11.4, 11.5], "RPBE": [-1.12, 0.12, 11.1, 11.3, 11.5], "bonds_at_the_saddle": "Mo–O 2.56 Å", "log10_prefactor": 12.4}, {"step": "MoCl4* → MoCl4(g)", "times": "1/2", "values": "as above"}, {"step": "MoOCl2* + O* → MoO2Cl2*", "times": "1/2", "note": "In DFT further bonds parted beyond its top.", "rev-vdW-DF2": [0.33, 0.62, 5.9, 7.1, 7.9], "r²SCAN+rVV10": [0.31, 0.66, 5.4, 6.7, 7.5], "optB88-vdW": [0.39, 0.61, 6.0, 7.1, 7.9], "RPBE": [0.53, 0.61, 6.0, 7.1, 7.9], "bonds_at_the_saddle": "Mo–O 2.79 Å", "log10_prefactor": 12.5}, {"step": "MoO2Cl2* → MoO2Cl2(g)", "times": "1/2", "rev-vdW-DF2": [4.99, 4.99, -34.5, -25.3, -18.9], "r²SCAN+rVV10": [5.57, 5.57, -40.6, -30.4, -23.3], "optB88-vdW": [4.94, 4.94, -33.9, -24.9, -18.6], "RPBE": [2.88, 2.88, -12.0, -6.7, -3.1], "log10_prefactor": 18.6}]}, "by_thermodynamics": {"about": "Each reactant's most favourable overall reaction by itself or with the film, whatever its rate, among the calculated solids and this network's gases, by rev-vdW-DF2's free energy at 300 °C.", "MoOCl3": {"reaction": "Mo(s) + MoOCl3(g) → 3/2 MoCl2(s) + 1/2 MoO2(s)", "electronic energy, and free energy at 200, 300 and 400 °C with each gas at 1 bar, in eV": {"rev-vdW-DF2": [-2.56, -1.25, -0.99, -0.74], "r²SCAN+rVV10": [-2.8, -1.49, -1.23, -0.97], "optB88-vdW": [-2.76, -1.45, -1.2, -0.94], "RPBE": [-0.93, 0.38, 0.64, 0.9]}, "agreement": "The functionals disagree on the sign at 300 °C, where they differ by up to 1.87 eV, or 184% of its mean size."}, "CO": {"reaction": "5/2 Mo(s) + CO(g) → Mo2C(s) + 1/2 MoO2(s)", "electronic energy, and free energy at 200, 300 and 400 °C with each gas at 1 bar, in eV": {"rev-vdW-DF2": [-2.99, -2.08, -1.9, -1.72], "r²SCAN+rVV10": [-3.11, -2.2, -2.02, -1.84], "optB88-vdW": [-3.01, -2.11, -1.92, -1.74], "RPBE": [-2.06, -1.16, -0.97, -0.79]}, "agreement": "The functionals agree on the sign at 300 °C, where they differ by up to 1.05 eV, or 62% of its mean size."}}, "decomposition_in_the_gas": {"method": "Single points in Gaussian bases in our DFT code, on PBE0-D3(BJ) structures, for the single steps that a search with the learned potential OrbMol-v2 found likeliest. Saddles have transition-state theory's rates, and bonds that break without one a ceiling, from rejoining at every collision. The rates are for 10 Pa of the vapour in 100 Pa of N2, and are forward ones alone, so less is lost where the products rejoin. Surfaces, chains and routes of several steps aren't counted, and can be far faster. Against 5 measured rates of silanes' and aluminium alkyls' eliminations at high pressure, the rates were off by a mean factor of 18.1 in ωB97M-V, 19.8 in PBE0-D3(BJ) and 86.0 in r²SCAN-D4. As free-energy barriers, in ωB97M-V, 8 differences between them of over 0.2 eV (0.68 on average) were 29% off, and 100% had the right sign. So ωB97M-V missed our pass mark (tenfold, with differences under 50% off and 85% right in sign). No transition metal's rate was checked, nor the slowing at low pressure. These rates aren't in the simulation.", "MoOCl3": {"fastest_at_400_°C": "MoOCl3 → MoOCl2 + Cl", "doubts": ["Some of these results are doubtful; see the notes after them."], "log10 of a ceiling on the calculated channels' forward rate per second at 200, 300 and 400 °C": {"ωB97M-V": [-18.6, -13.0, -9.1], "PBE0-D3(BJ)": [-19.8, -13.9, -9.9], "r²SCAN-D4": [-22.2, -15.8, -11.4], "ωB97M(2)": [-19.8, -13.9, -9.8], "CCSD(T)": [-18.5, -12.8, -9.0]}, "notes_on_the_results": {"doubts": ["The splitting of Mo2O2Cl6 isn't counted as decomposition. In ωB97M-V, 31.3% of the formula units in 10 Pa are single MoOCl3 at 100 °C, and 100% at 400 °C. The total lacks their reactions with each other, and the oligomers' own channels."]}}, "CO": {"fastest_at_400_°C": "CO → C + O", "log10 of a ceiling on the calculated channels' forward rate per second at 200, 300 and 400 °C": {"ωB97M-V": [-111.6, -90.9, -76.4], "PBE0-D3(BJ)": [-109.4, -89.1, -74.9], "r²SCAN-D4": [-109.3, -89.1, -74.8], "ωB97M(2)": [-111.2, -90.6, -76.1], "CCSD(T)": [-109.4, -89.2, -74.9]}}}}, "simulated_growth": {"about": "Simulated every 25 °C. Growth is the metal's atoms a nm² in the last cycle, and counts from 0.15. It's unlimited, as in chemical vapour deposition, if it's over 30 or if a dose of the precursor by itself still deposits over a quarter as much after 200 to 1,900 s of it, on the shared steps, which lack any traps or routes that this cycle's add. That deposit may then still be changing, by tenfold or more. What one reactant deposits otherwise is named at about that share, and etching is a net loss of the metal. Such rates assume an endless supply of gas. Self-limited growth needn't be saturated, since the cycle may clear the residues that stop a reactant by itself. A window is where growth is self-limited, the metal's share of the deposit is within 9 at.% of the film's, the precursor doesn't go on depositing with its residues, and no foreign solid is named. One is named only if it's favoured at the end of every dose (in unlimited growth, of the precursor's), among the elements and the incomplete set of compounds, nearly all binary, that were calculated. The face also has to hold over one atom a nm² of each of its foreign elements, even if only in whole ligands, so a solid may be favoured within a window too. Of several, the one that gains most for each of its atoms is named, though another may be more stable. Wherever growth passed those tests as self-limited, up to five cycles were also run with the precursor's dose 100 times as long, and likewise with that of any co-reactant with Al or Zn. The precursor's part of a deposit is its metal, and that co-reactant's is all the rest. Unless that part was then under 4.5 atoms a nm², or under 7.5 times the usual growth, whole runs followed with the dose 10 and 100 times as long, and one that swings gives its mean. A rise from one length to the next is steep if each usual dose's length adds over 0.15 atoms a nm², and over a quarter of the usual growth. Growth doesn't count as self-limited where that part passes 45 atoms a nm² (80 for the precursor on a metal, with a co-reactant of Si or B, or with one of Al or Zn where the precursor alone deposits under 0.15) with or after a steep rise, even if it then levels off. Where the hundredfold dose gave under 45, but over 13.5 and over 22.5 times the usual growth, a dose 1,000 times as long was run too, which counts only if its own rise is steep. All those runs start from the clean face, which a longer dose can poison sooner, so a rise can be missed. The amounts are given up to 400 °C, and not for the further runs. All four functionals put every checked deposition from a halide, a carbonyl or RuO4 too far uphill, by about half of its enthalpy's mean size, so a lack of growth, or etching, may be false even where they agree.", "doubt": "MoCl3 or MoCl4 or MoOCl2 leaves as fast as its vapour pressure in the model allows at 300 °C in rev-vdW-DF2; 50 to 150 and 350 to 375 °C in optB88-vdW. That rate is an upper bound, and the pressure can be several powers of ten off, so any etching, onset or end of growth there is unsure. Growth counts as self-limited at 525 to 650 °C in rev-vdW-DF2, though it's unlimited at a lower temperature. Only thresholds tell the two apart, so it may still rise in step with the dose. Up to 400 °C the film is etched as MoO2Cl2 in only some functionals (375 °C in RPBE), so that may be their error. Up to 400 °C the film is etched as MoCl4 in only some functionals (400 °C in RPBE), so that may be their error. Near or below the simulated amounts of O*, DFT's layers rebuild the face or react, so their saturation is unsure, and a real face may go on reacting.", "rev-vdW-DF2": {"outcomes": {"50 °C": "no growth of Mo, with solid MoO2 favoured", "75 to 125 °C": "no growth of Mo", "150 °C": "no growth of Mo, with solid MoO2 favoured", "175 °C": "no growth of Mo", "200 to 450 °C": "no growth of Mo, with solid C favoured", "475 to 500 °C": "unlimited growth, with solid C favoured", "525 to 650 °C": "self-limited growth"}, "°C": [100, 150, 200, 250, 300, 350, 400], "Mo in a cycle": [0, 0, 0.0096, 0.02, 0.0084, 0.018, 0.0058], "Mo from the precursor alone": [0, 0, 0.0059, 0.13, 0.14, 0.14, 0.18], "still_changing_in_the_last_cycle": "150 and 250 to 425 °C", "at_400_°C_where_the_cycles_give_no_growth": {"left_on_each_nm2": {"C2*": 5.5, "O*": 2.0, "C*": 0.78, "Cl*": 0.32}, "most_limiting_step": "None was confirmed. Making MoOCl4* → MoOCl4(g) ten times faster both ways raises the growth a few cycles later from 1.4e-05 to 0.5, the most of 23 tried that pile up no residue, but that gain fades. Over the last 20 of 200 more cycles the mean growth is 0.037 with that haste, and 3.9e-05 without. No other step was followed so long."}}, "r²SCAN+rVV10": {"outcomes": {"50 to 250 °C": "no growth of Mo, with solid MoO2 favoured", "275 °C": "no growth of Mo", "300 to 525 °C": "no growth of Mo, with solid C favoured", "550 °C": "no growth of Mo", "575 to 650 °C": "self-limited growth"}, "°C": [100, 150, 200, 250, 300, 350, 400], "Mo in a cycle": [0, 0, 0, 0, 0, 0, 0], "Mo from the precursor alone": [0, 0, 0, 0, 0, 0, 0], "at_400_°C_where_the_cycles_give_no_growth": {"left_on_each_nm2": {"O*": 7.2, "C2*": 3.4, "C*": 0.28}, "most_limiting_step": "MoCl4* → MoCl4(g), in the dose and purge of MoOCl3. Its barrier on the bare face is 5.91 eV. Made ten times faster both ways, it raises the growth a few cycles later from 3e-05 to 0.00032, the most of 22 tried that pile up no residue. Over the last 20 of 200 more cycles the mean growth is 6.6e-05 with that haste, and 1.8e-05 without."}}, "optB88-vdW": {"outcomes": {"50 to 200 °C": "no growth of Mo, with solid MoO2 favoured", "225 to 475 °C": "no growth of Mo, with solid C favoured", "500 to 625 °C": "self-limited growth", "650 °C": "etching"}, "°C": [100, 150, 200, 250, 300, 350, 400], "Mo in a cycle": [0, 0, 0.0061, 0.013, 0.011, 0.017, 0.013], "Mo from the precursor alone": [0, 0.0054, 0.0056, 0.067, 0.069, 0.081, 0.076], "still_changing_in_the_last_cycle": "150 and 350 to 400 °C", "at_400_°C_where_the_cycles_give_no_growth": {"left_on_each_nm2": {"O*": 4.4, "C2*": 4.0, "C*": 0.8, "Cl*": 0.72}, "most_limiting_step": "MoOCl4* → MoOCl4(g), in the dose and purge of MoOCl3. Its barrier on the bare face is 5.98 eV. Made ten times faster both ways, it raises the growth a few cycles later from 0.011 to 0.51, the most of 15 tried that pile up no residue. Over the last 20 of 200 more cycles the mean growth is 0.13 with that haste, and 1.9e-05 without."}}, "RPBE": {"outcomes": {"50 to 300 °C": "no growth of Mo", "325 to 350 °C": "no growth of Mo, with solid C favoured", "375 to 550 °C": "etching, with solid C favoured", "575 °C": "etching, with solid Mo2C favoured", "600 to 650 °C": "etching"}, "°C": [100, 150, 200, 250, 300, 350, 400], "Mo in a cycle": [0, 0, 0, 0, 0, 0, -0.45], "Mo from the precursor alone": [0, 0, 0, 0, 0, 0, -2.0], "still_changing_in_the_last_cycle": "325 to 375 °C", "at_350_°C_where_the_cycles_give_no_growth": {"left_on_each_nm2": {"O*": 9.7, "C2*": 2.0, "C*": 0.35, "Cl*": 0.089}}}, "rev-vdW-DF2, if every adsorbate crowds every other": {"50 °C": "no growth of Mo, with solid MoO2 favoured", "75 to 125 °C": "no growth of Mo", "150 °C": "no growth of Mo, with solid MoO2 favoured", "175 °C": "no growth of Mo", "200 to 450 °C": "no growth of Mo, with solid C favoured", "475 to 500 °C": "unlimited growth, with solid C favoured", "525 to 650 °C": "self-limited growth"}, "rev-vdW-DF2, if a metal atom can join or leave the film with one halogen, as at a kink": {"50 °C": "no growth of Mo, with solid MoO2 favoured", "75 to 125 °C": "no growth of Mo", "150 °C": "no growth of Mo, with solid MoO2 favoured", "175 to 200 °C": "no growth of Mo", "225 to 425 °C": "no growth of Mo, with solid C favoured", "450 to 500 °C": "unlimited growth, with solid C favoured", "525 °C": "unlimited growth", "550 to 650 °C": "self-limited growth"}}, "one_simulated_cycle": {"about": "Cycle 100 of rev-vdW-DF2's simulation at 400 °C, on each nm². Only the largest amounts are given.", "doses": [{"dose": "MoOCl3", "gases_given_off_less_taken_up": {"MoOCl3(g)": -28000, "MoO2Cl2(g)": 14000, "MoCl4(g)": 14000, "MoOCl4(g)": 0.59, "MoOCl2(g)": 0.51, "MoCl3(g)": 0.11, "CO(g)": 0.022}, "left_after_its_purge": {"C2*": 5.5, "O*": 2.1, "C*": 0.78, "Cl*": 0.32}}, {"dose": "CO", "gases_given_off_less_taken_up": {"CO(g)": -0.14, "CO2(g)": 0.091}, "left_after_its_purge": {"C2*": 5.5, "O*": 2.0, "C*": 0.78, "Cl*": 0.32}}], "atoms_still_piling_up_in_each_cycle": {"C": 0.026}}, "simulated_window_up_to_400_°C": {"rev-vdW-DF2": "none", "r²SCAN+rVV10": "none", "optB88-vdW": "none", "RPBE": "none", "agreement": "No functional has one.", "rev-vdW-DF2, if every adsorbate crowds every other": "none", "rev-vdW-DF2, if a metal atom can join or leave the film with one halogen, as at a kink": "none"}}